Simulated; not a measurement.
{"formula": "Sr2Sn(OH)8", "space_group": "P2_1/c", "property": "refractive index and optical absorption", "method": {"name": "r²SCAN by independent particles, moved to HSE06's gap, without excitons, local fields, phonons or spin–orbit coupling", "program": "dft", "known_error": "In our tests on 54 crystals with direct gaps over 1.2 eV, it missed the refractive index measured below the gap by 3% on average, while Abbe numbers were about a quarter too high, and absorption near the edge was often only half the measured."}, "notes": ["The remaining notes are on the crystal's structure and ground state.", "The gap in r²SCAN is typically 20 to 30% too narrow, by our tests."], "caution": "The crystal's structure or ground state is in some doubt; see the notes after the results.", "values": {"refractive_index_at_long_wavelengths": 1.64, "electronic_permittivity": 2.69, "refractive_index_at_589_nm": 1.65, "refractive_index_at_589_nm_by_polarisation": {"along b": 1.65, "at 28° from c": 1.65, "at 51° from a": 1.66}, "birefringence_at_long_wavelengths": 0.016, "birefringence_at_589_nm": 0.016, "abbe_number": 62, "onset_of_direct_absorption_at_1_per_μm_eV": 5.87, "onset_above_band_gap_eV": 0.09, "onset_of_direct_absorption_at_10_per_μm_eV": 6.86, "direct_absorption_at_589_nm_per_μm": 0, "efficiency_of_an_ideal_solar_cell_0.5_μm_thick_by_direct_absorption_percent": 0.0}, "structure": {"cell": {"a": 5.998, "b": 11.065, "c": 6.102, "beta": 112.88}, "sites": [["Sr", "4e", 0.2738, 0.1294, 0.6044], ["Sn", "2a", 0, 0, 0], ["O", "4e", 0.0159, 0.1723, 0.8702], ["O", "4e", 0.1175, 0.5605, 0.2442], ["O", "4e", 0.3524, 0.0268, 0.2402], ["O", "4e", 0.4435, 0.7267, 0.4706], ["H", "4e", 0.144, 0.6997, 0.7365], ["H", "4e", 0.2397, 0.6241, 0.3257], ["H", "4e", 0.3624, 0.7416, 0.0673], ["H", "4e", 0.4231, 0.0858, 0.1686]], "relaxed_in": "r²SCAN", "starting_structure": "a measured one from the Crystallography Open Database"}, "ground_state": {"method": "r²SCAN", "program": "dft", "energy_above_hull_meV_per_atom": 0, "magnetic_order": "none"}, "notes_on_the_results": {"notes": ["Every transition is moved up by 1.13 eV, which makes the least direct gap 5.77 eV, as in HSE06. That is also its band gap.", "The transition across r²SCAN's least direct gap, at Γ, is allowed: its Kane energy 2|p|²/m is 1.05 eV, as a mean over polarisations. That is summed over the 2 transitions within about 0.03 eV of the lowest. Another strong transition lies only 0.09 eV higher, and isn't counted.", "Some polarisation reaches 1 per μm at 5.79 eV, and at 6.41 eV all of them do, a spread of 0.61 eV. The first polarisation lies at 42° from a and the last at 18° from c, 89° apart.", "Up to 13 eV, the mean ε₂, smoothed, has a peak of 2.8 at 11.4 eV.", "The onsets share the error of HSE06's gap. In our tests on crystals other than halides to which it gave 4 to 6 eV, HSE06 missed 14 measured band gaps by 0.4 eV on average, nearly always too narrow, and 28 edges of absorption by as much, either way.", "The remaining notes are on the crystal's structure and ground state.", "Learned potentials relaxed some other structures of this formula and put them higher, and DFT didn't calculate them, so one may still be lower."]}, "run_times": {"this_property": ["HSE06 single point with band energies (38 atoms, 18 k-points, bands at 8 k-points): 31 s on 16 vCPUs (AMD EPYC).", "r²SCAN single point with independent-particle optics, 2 runs (38 atoms, 48 k-points): 13 s (1 k-point for the optics, 82 empty bands) and 3.8 min (112 empty bands) on 16 vCPUs (AMD EPYC).", "Together these used 72 vCPU-minutes."]}}